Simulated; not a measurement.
{"formula": "Tl2Cd(TeO3)2", "space_group": "C2/m", "property": "effective masses", "method": {"name": "r²SCAN+rVV10 without spin–orbit coupling or phonons, as the bare bands' conductivity masses, averaged over each edge's carriers at 300 K", "program": "The DFT code and BoltzTraP2 26.3.1", "known_error": "In our tests against HSE06 with spin–orbit coupling, r²SCAN's mean masses were 8% off for the electrons of 12 semiconductors and 13% off for the holes of nine, which were mostly too light."}, "notes": ["The layers lie in the ab plane.", "A carrier's mass is the harmonic mean over directions.", "The distance to the next band is the least at one k-point, among the states within 0.1 eV of the edge.", "Spin–orbit coupling on its heavy atoms can change the masses markedly.", "Coordinates of k are in the reciprocal axes of the conventional cell.", "The remaining notes are on the crystal's structure and ground state.", "The gap of an oxide of Zn, Cd, In or tetravalent Sn in r²SCAN+rVV10 is often half the real one."], "structure": {"cell": {"a": 9.256, "b": 6.195, "c": 7.313, "beta": 109.64}, "sites": [["Tl", "4i", 0.205, 0, 0.6388], ["Cd", "2a", 0, 0, 0], ["Te", "4i", 0.4019, 0, 0.2374], ["O", "4i", 0.247, 0, -0.0028], ["O", "8j", 0.0324, 0.2719, 0.2291]], "relaxed_in": "r²SCAN+rVV10", "starting_structure": "a calculated one from the Alexandria database"}, "values": {"electron_mass_mₑ": 0.61, "electron_masses_by_direction_mₑ": {"along b": 0.39, "at 7° from a": 0.58, "at 7° from the normal to the ab plane": 1.6}, "electron_mass_within_layers_mₑ": 0.47, "electron_density_of_states_mass_mₑ": 0.71, "effective_density_of_conduction_states_at_300_K_per_cm3": 1.5e+19, "conduction_bottom_at": "zone-boundary point k = (1, 0, −0.5)", "distance_to_the_next_conduction_band_eV": 1.17, "hole_mass_mₑ": 1.4, "hole_masses_by_direction_mₑ": {"normal to the ab plane": 0.71, "along b": 2.1, "along a": 3.9}, "hole_mass_within_layers_mₑ": 2.7, "hole_density_of_states_mass_mₑ": 2.8, "effective_density_of_valence_states_at_300_K_per_cm3": 1.2e+20, "valence_top_at": "near k = (1, 0.22, 0)", "distance_to_the_next_valence_band_eV": 0.39}, "ground_state": {"method": "r²SCAN+rVV10", "program": "dft", "energy_above_hull_meV_per_atom": 85, "magnetic_order": "none"}, "run_times": {"this_property": ["r²SCAN+rVV10 single point with band energies, 5 runs (11 atoms, 48 k-points): from 8 s (bands at 84 k-points) to 20 s (bands at 291 k-points) on 16 vCPUs (Intel Xeon), summing to 70 s.", "r²SCAN+rVV10 single point with band energies (11 atoms, 48 k-points, bands at 1 k-point): 8 s on 4 vCPUs (Intel Xeon).", "BoltzTraP2, band interpolation and Boltzmann transport (11 atoms, 3 bands, 595 irreducible k-points): 8 s on 4 vCPUs (AMD EPYC).", "Together these used 20 vCPU-minutes."]}}